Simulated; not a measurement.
{"formula": "GaAlS3", "space_group": "Cmc2_1", "property": "Bader charges", "method": {"name": "r²SCAN+rVV10, with Bader's analysis of the density", "program": "our DFT code", "known_error": "In our tests on over 100 crystals, our DFT code's and VASP's mean charges of an element differed by 0.01 e in the median, and by about 0.3 e at most, in perchlorates, where our DFT code's match a calculation with all the electrons."}, "notes": ["Sites are numbered by element in the order of the structure's list, and are given only where an element's atoms differ by 0.05 e or more.", "A Bader charge is not an oxidation state: in a salt it's usually smaller, and in an alloy it also counts how the atoms share the space.", "Our own script averages the atoms' charges, and gives any maximum of the density on a bond between two like atoms of a non-metal or metalloid to those atoms.", "The remaining notes are on the crystal's structure and ground state.", "The gap in r²SCAN+rVV10 is typically 20 to 30% too narrow, by our tests."], "caution": "The crystal's structure or ground state is in some doubt; see the notes after the results.", "values": {"mean_charges_e": {"Ga": 1.32, "Al": 2.36, "S": -1.22}, "charges_of_unlike_sites_e": {"S1": -1.26, "S2": -1.39, "S3": -1.02}, "mean_basin_volumes_Å3": {"Ga": 12.2, "Al": 4.8, "S": 26.9}}, "structure": {"cell": {"a": 3.599, "b": 18.502, "c": 5.874}, "sites": [["Ga", "4a", 0, 0.1181, 0], ["Al", "4a", 0, 0.3294, 0.0599], ["S", "4a", 0, 0.1112, 0.3766], ["S", "4a", 0, 0.2263, 0.7971], ["S", "4a", 0, 0.4322, 0.3275]], "relaxed_in": "r²SCAN+rVV10", "starting_structure": "a calculated one from the Alexandria database"}, "ground_state": {"method": "r²SCAN+rVV10", "program": "our DFT code", "energy_above_hull_meV_per_atom": 5, "magnetic_order": "none"}, "notes_on_the_results": {"notes": ["The remaining notes are on the crystal's structure and ground state.", "The crystal lies 5 meV per atom above another structure of this formula, one built by analogy with a form of GaCrSe₃, in space group Pnma."]}, "run_times": {"this_property": ["Our DFT code, r²SCAN+rVV10 single point with Bader charges (10 atoms, 240 k-points): 28 s on 4 vCPUs (AMD EPYC)."]}}